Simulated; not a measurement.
{"title": "P(SiH₃)₃(g) → P(SiH₃)₂* + SiH₃*, at the two atoms of one dimer (bare Si and bare Si) on otherwise Cl-covered Si(001)-2×1", "sort": "dissociative adsorption", "process": "epitaxy on Si from the vapour, or its doping, pretreatment or contamination", "equation": "P(SiH₃)₃(g) → P(SiH₃)₂* + SiH₃*", "surface": "Cl-covered Si(001)-2×1: rows of dimers, eight to a cell. Each dangling bond bears Cl, except at the reacting site. The site is the two atoms of one dimer (Si and Si), which are bare. What it costs to uncover a site isn't counted. In the equation, * marks a group on the surface.", "molecules": ["trisilylphosphine"], "series": [{"series": "dissociative adsorption, as the reaction changes (crystal: Si; face: (001)-2×1; cover of the other sites: Cl; at the two atoms of one dimer (bare Si and bare Si))", "what_changes": "the reaction", "here": "P(SiH₃)₃(g) → P(SiH₃)₂* + SiH₃*"}, {"series": "dissociative adsorption, as the cover of the other sites changes (reaction: P(SiH₃)₃(g) → P(SiH₃)₂* + SiH₃*; crystal: Si; face: (001)-2×1; at the two atoms of one dimer (bare Si and bare Si))", "what_changes": "the cover of the other sites", "here": "Cl"}], "method": {"slab": "The slab has 7 atomic layers, and was built at the bulk's r²SCAN+rVV10 lattice constants. Its lowest two layers are held, as is the underside's ending of H. The top's reconstruction and cover were chosen, and weren't tested against others. For this record DFT relaxed all but the 64 held atoms of the slab's 158 (Si₁₁₂H₃₂Cl₁₄), in a periodic cell of 15.37 by 15.37 Å at 90° (2.36 nm²) that is 27.5 Å high. Any DFT that went into making the slab beforehand, as for its lattice constants, was done in our DFT code, another plane-wave PAW code.", "dft": "Plane-wave PAW DFT in VASP 6.6.1, with a cutoff of 500 eV, the single k-point (0.25, 0.25), Gaussian smearing of 0.02 eV and a dipole correction. Each gas is one molecule in a box, at the same cutoff. The PAW datasets are VASP's Cl_h, H_GW, P_h and Si, whose projectors are applied in real space on slabs. Structures were converged on r²SCAN+rVV10's own forces, to 0.03 eV/Å unless a doubt says otherwise, by our optimiser, in which a learned potential only chooses the next point. Each energy is then a single point from a fresh start, with its total moment held at a whole number. Where a closed shell on a slab had orbitals that polarise easily, or a narrow gap, a start with opposed moments was tried too, and a triplet if that won, if the gap was narrow or, in r²SCAN+rVV10, if one atom had filled and empty levels close together. A molecule with a small gap was tried at other total moments. Other methods began from r²SCAN+rVV10's moments, and on a slab kept an open shell's total. The lowest state is given, and that search can miss a lower one. The values in HSE06-D3(BJ), rev-vdW-DF2 and RPBE are such single points on r²SCAN+rVV10's structures, and not those methods' own minima or saddles. RPBE has no dispersion term, so can put a state that dispersion binds, as it does a large adsorbed molecule, far too high. Short launches in RPBE start each run, seed its spins, and print the charges of r²SCAN+rVV10's orbitals, which they then hold still. Their energies and forces, of which VASP can warn, aren't used.", "search": "Paths were searched with the potential PET-MAD (PET-MAD-S 1.6, learned from r²SCAN without spin), with D3(BJ) added. From 2 choices of reacting atoms it relaxed 106 poses with the bonds half made, tried to climb from 14 of them to saddles, and drove the bonds from 10 other starts, and found 23 paths, repeats included. One of the lowest paths was then tried in DFT. Each saddle has a negative curvature in DFT, and was followed down on both sides. A lower path, or another reaction altogether, may exist. Any barrier between the gas and the path's start wasn't searched for in DFT.", "clusters": "A value “on a cluster” is the slab's in HSE06-D3(BJ), plus the named method's less HSE06-D3(BJ)'s on H21PSi12, which is cut from each structure around the reacting atoms, with H on its 12 cut bonds. A gas is its own cluster. Those runs are PySCF's, all-electron and scalar-relativistic (X2C), with density fitting and no counterpoise correction. The functionals are in x2c-TZVPPall with added diffuse functions, and the VV10 and rVV10 terms are evaluated on densities that were converged without them. Whatever the cluster leaves out, such as most of a molecule's binding by dispersion, stays the hybrid's. As a test of the cut, the change from r²SCAN+rVV10 to HSE06-D3(BJ) in the barrier differs by 0.01 eV between cluster and slab, or 5% of that value. In six other cases, ωB97M-V's values on a cluster lay a mean 0.07 eV (6%) from its values on the whole slab in our DFT code, mostly binding more, and 0.19 eV (25%) for one adsorption.", "zero_point_terms": "They are harmonic, from the vibrations of 19 atoms at and around the reacting bonds, with all the others held. Each is for r²SCAN+rVV10's own states, and needn't suit a method whose value is between others. DFT's are from central differences of 0.03 Å, which soften the turning of an X–H, so that a free H₂'s or HF's reads up to about 200i cm⁻¹. "}, "known_errors": ["This sort of step missed our check against measurements. Against 3 measured activation energies of hydrides' and HCl's sticking on Si(001) and Ge(001), with zero-point terms added and the lowest of our mechanisms for each, r²SCAN+rVV10 was off by 0.33 eV on average (98% of their mean size), and too low in each. On the same structures the error was 0.26 eV (77%) in HSE06-D3(BJ), 0.21 eV (62%) in rev-vdW-DF2, 0.19 eV (57%) in RPBE. An apparent activation energy of sticking is only a rough measure of the saddle's energy from the gas. These checks, and any counts of repeated searches, are from calculations in our DFT code, another code. On our DFT code's structures for 81 cases, VASP's barriers and energies differed from that code's by a mean 0.016 eV in r²SCAN+rVV10 (1.4% of their mean size), by 0.009 eV or less in HSE06-D3(BJ) and RPBE (under 1%), and by 0.031 eV in rev-vdW-DF2 (3%). In the 38 quickest of 64 cases that were repeated whole, r²SCAN+rVV10's values differed by a median 0.013 eV (1%). But three of those searches ended with another path or site, and had values up to fourfold, or 1.5 eV, apart.", "In 94 random steps of this kind, a second search with two to four times the tries found a path more than 0.1 eV lower, or one with no barrier, in 6, where barriers averaged 1.0 eV. Six slower ones hadn't ended, and neither search can find a mechanism that wasn't among its routes.", "In our DFT code, a finer k-mesh moved barriers and reaction energies by under 0.01 eV on average (under 1%), and by 0.17 eV at most.", "Energies are electronic ones, extrapolated to no smearing, with no zero-point, thermal or entropy terms and no spin–orbit coupling. They hold for this slab and coverage, and the slab's size wasn't varied for this case."], "reacting_bonds": {"site_and_mechanism": "P(SiH₃)₂ goes to a surface Si atom and SiH₃ to the other", "bonds_to_form": ["P159–Si11", "Si160–Si12"], "bonds_to_break": ["P159–Si160"]}, "outcome": "One saddle was found on the path.", "values": [{"quantity": "barrier", "definition": "The energy of the saddle less that of the path's start.", "eV": {"r²SCAN+rVV10": 0.29, "HSE06-D3(BJ)": 0.32, "rev-vdW-DF2": 0.3, "RPBE": 0.2, "ωB97M-V on a cluster": 0.47}, "agreement": "The slab's 3 methods with dispersion span 0.03 eV, or 10% of r²SCAN+rVV10's value.", "zero_point_term_to_add_eV": {"r²SCAN+rVV10": -0.02}}, {"quantity": "saddle's energy from the gas", "definition": "The energy of the saddle less that of the reactants apart. It's negative where the saddle lies below the gas's level.", "eV": {"r²SCAN+rVV10": -1.07, "HSE06-D3(BJ)": -1.38, "rev-vdW-DF2": -1.06, "RPBE": 0.38, "ωB97M-V on a cluster": -1.04}, "agreement": "The slab's 3 methods with dispersion agree on the sign, and span 0.32 eV, or 30% of r²SCAN+rVV10's value. RPBE, without dispersion, has the opposite sign to r²SCAN+rVV10.", "zero_point_term_to_add_eV": {"r²SCAN+rVV10": 0.07}}, {"quantity": "reverse barrier", "definition": "The energy of the saddle less that of the path's end.", "eV": {"r²SCAN+rVV10": 1.18, "HSE06-D3(BJ)": 1.16, "rev-vdW-DF2": 1.05, "RPBE": 0.83, "ωB97M-V on a cluster": 1.32}, "agreement": "The slab's 3 methods with dispersion span 0.13 eV, or 11% of r²SCAN+rVV10's value.", "zero_point_term_to_add_eV": {"r²SCAN+rVV10": -0.01}}, {"quantity": "largest rise", "definition": "Each method's own largest rise from one state to a later one, between the reactants and the products, among the states that it calculated. In r²SCAN+rVV10 it's from the path's start to the saddle.", "eV": {"r²SCAN+rVV10": 0.29, "HSE06-D3(BJ)": 0.32, "rev-vdW-DF2": 0.3, "RPBE": 0.38, "ωB97M-V on a cluster": 0.47}, "agreement": "The slab's 3 methods with dispersion span 0.03 eV, or 10% of r²SCAN+rVV10's value.", "zero_point_term_to_add_eV": {"r²SCAN+rVV10": -0.02}}, {"quantity": "adsorption energy", "definition": "The energy of the path's start less that of the reactants apart. It's negative where the gas binds. In that state Si11–P159 formed already, though none of the step's bonds has parted. Only places near the reacting sites were searched.", "eV": {"r²SCAN+rVV10": -1.36, "HSE06-D3(BJ)": -1.7, "rev-vdW-DF2": -1.36, "RPBE": 0.18, "ωB97M-V on a cluster": -1.51}, "agreement": "The slab's 3 methods with dispersion agree on the sign, and span 0.34 eV, or 25% of r²SCAN+rVV10's value. RPBE, without dispersion, has the opposite sign to r²SCAN+rVV10.", "zero_point_term_to_add_eV": {"r²SCAN+rVV10": 0.09}}, {"quantity": "reaction energy", "definition": "The energy of the path's end less that of the reactants apart. It's negative where the step releases energy. The product is the minimum in which this path ends, and may not be the lowest.", "eV": {"r²SCAN+rVV10": -2.25, "HSE06-D3(BJ)": -2.54, "rev-vdW-DF2": -2.12, "RPBE": -0.44, "ωB97M-V on a cluster": -2.37}, "agreement": "The slab's 3 methods with dispersion agree on the sign, and span 0.42 eV, or 19% of r²SCAN+rVV10's value. RPBE, without dispersion, has the same sign as r²SCAN+rVV10.", "zero_point_term_to_add_eV": {"r²SCAN+rVV10": 0.08}}, {"quantity": "reaction energy to the lowest product found", "definition": "The same equation's energy, to the lowest product of a separate search over sites and conformers, which a learned potential proposed and DFT relaxed. No path to that product was calculated. This case's series take this value. Its route or site, before it relaxed: P(SiH₃)₂ goes to a surface Si atom and SiH₃ to the other. In it Si11 is bonded to P159, Si23, Si27 and Si12; Si12 is bonded to Si160, Si28, Si24 and Si11; P159 is bonded to Si168, Si164 and Si11; Si160 is bonded to H163, H162, H161 and Si12.", "eV": {"r²SCAN+rVV10": -2.41, "HSE06-D3(BJ)": -2.7, "rev-vdW-DF2": -2.28, "RPBE": -0.68}, "agreement": "The slab's 3 methods with dispersion agree on the sign, and span 0.42 eV, or 17% of r²SCAN+rVV10's value. RPBE, without dispersion, has the same sign as r²SCAN+rVV10."}], "rate_constants": {"about": "log₁₀ of rates in s⁻¹ over one saddle at one site, by harmonic transition-state theory. Each takes its method's energies, and r²SCAN+rVV10's quantum vibrations of the atoms that the zero-point terms cover, with those under 50 cm⁻¹ raised to that. The spread is that of the methods with dispersion. It isn't the whole error, since tunnelling, other paths, anharmonic motion and the other atoms' entropy are left out. None is given where a barrier is too low for the theory, or from a molecule that the method binds by under 3kT. They haven't been checked against measurements, and aren't rates of growth or etching.", "tables": [{"of": "From the gas over the saddle. It's for a free site and an ideal gas at 1 Torr, and holds while adsorbed molecules mostly desorb again. None is given where they would mostly fill the site.", "rates": [{"celsius": 600, "log10_per_second": {"r²SCAN+rVV10": 4.2, "HSE06-D3(BJ)": null, "rev-vdW-DF2": 4.2, "RPBE": -4.2, "ωB97M-V on a cluster": 4.0}}, {"celsius": 800, "log10_per_second": {"r²SCAN+rVV10": 3.2, "HSE06-D3(BJ)": null, "rev-vdW-DF2": 3.2, "RPBE": -3.6, "ωB97M-V on a cluster": 3.1}}, {"celsius": 1000, "log10_per_second": {"r²SCAN+rVV10": 2.6, "HSE06-D3(BJ)": 3.8, "rev-vdW-DF2": 2.6, "RPBE": -3.2, "ωB97M-V on a cluster": 2.5}, "spread_in_decades": 1.3}]}, {"of": "From the path's start over the saddle. The molecule can desorb instead, so this doesn't rank gases by how readily they react.", "rates": [{"celsius": 400, "log10_per_second": {"r²SCAN+rVV10": 10.3, "HSE06-D3(BJ)": 10.0, "rev-vdW-DF2": 10.2, "RPBE": null, "ωB97M-V on a cluster": 9.0}, "spread_in_decades": 1.3}, {"celsius": 600, "log10_per_second": {"r²SCAN+rVV10": 10.8, "HSE06-D3(BJ)": 10.6, "rev-vdW-DF2": 10.7, "RPBE": null, "ωB97M-V on a cluster": 9.8}, "spread_in_decades": 1.0}, {"celsius": 800, "log10_per_second": {"r²SCAN+rVV10": 11.1, "HSE06-D3(BJ)": 10.9, "rev-vdW-DF2": 11.0, "RPBE": null, "ωB97M-V on a cluster": 10.3}, "spread_in_decades": 0.8}, {"celsius": 1000, "log10_per_second": {"r²SCAN+rVV10": 11.3, "HSE06-D3(BJ)": 11.2, "rev-vdW-DF2": 11.2, "RPBE": null, "ωB97M-V on a cluster": 10.6}, "spread_in_decades": 0.7}]}, {"of": "Backwards from the path's end over the saddle.", "rates": [{"celsius": 400, "log10_per_second": {"r²SCAN+rVV10": 3.6, "HSE06-D3(BJ)": 3.7, "rev-vdW-DF2": 4.5, "RPBE": 6.2, "ωB97M-V on a cluster": 2.5}, "spread_in_decades": 2.0}, {"celsius": 600, "log10_per_second": {"r²SCAN+rVV10": 5.6, "HSE06-D3(BJ)": 5.7, "rev-vdW-DF2": 6.3, "RPBE": 7.6, "ωB97M-V on a cluster": 4.8}, "spread_in_decades": 1.5}, {"celsius": 800, "log10_per_second": {"r²SCAN+rVV10": 6.9, "HSE06-D3(BJ)": 7.0, "rev-vdW-DF2": 7.5, "RPBE": 8.5, "ωB97M-V on a cluster": 6.2}, "spread_in_decades": 1.3}, {"celsius": 1000, "log10_per_second": {"r²SCAN+rVV10": 7.7, "HSE06-D3(BJ)": 7.8, "rev-vdW-DF2": 8.2, "RPBE": 9.1, "ωB97M-V on a cluster": 7.2}, "spread_in_decades": 1.0}]}]}, "notes": ["HSE06-D3(BJ)'s exact exchange is on VASP's coarser grid (PRECFOCK = Fast). "], "states": {"about": "All of these are r²SCAN+rVV10's, unless a key names another method. An atom's number is its place in the cell, and a bonded neighbour is any atom within about 1.3 times the sum of the covalent radii, which at a saddle can be a mere contact. Energies count from the surface before the step, with any arriving gas far away. An imaginary wavenumber is from DFT's curvature along a direction that the optimiser's model gave, so its size is roughly a lower limit. A slab's gap and edges are those of the whole thin slab at its k-points, surface states and underside included, so they aren't the material's own. Those points omit Γ, so they can overstate even the slab's gap, and serve only to compare states. Where a molecule has no bound empty level, its LUMO is a state of its box. The dipole is the whole cell's, and is positive where its positive end is on top. Bader's charges are left out where their basins were doubtful, and on a slab with covalent bonds between like atoms, where their signs can mislead. Hirshfeld's are on another scale, and are usually several times smaller. ", "in_order": [{"state": "the surface before the step", "is": "a minimum", "bonded_neighbours_Å": {"Si11": "Si12 2.30, Si27 2.38, Si23 2.38", "Si12": "Si11 2.30, Si28 2.33, Si24 2.33"}, "hirshfeld_charges_e": {"Si11": -0.05, "Si12": 0.1}, "gap_eV": {"r²SCAN+rVV10": 1.16, "HSE06-D3(BJ)": 1.56}, "band_edges_from_the_vacuum_eV": {"r²SCAN+rVV10": {"highest_filled": -6.06, "lowest_empty": -4.9}, "HSE06-D3(BJ)": {"highest_filled": -6.31, "lowest_empty": -4.75}}, "dipole_e_Å": -1.1}, {"state": "the arriving gas", "is": "a molecule of Si₃PH₉", "lengths_Å": {"P159–Si160": 2.24}, "bonded_neighbours_Å": {"P159": "Si164 2.24, Si160 2.24, Si168 2.24", "Si160": "H163 1.48, H161 1.48, H162 1.49, P159 2.24"}, "hirshfeld_charges_e": {"P159": -0.1, "Si160": 0.25}, "homo_lumo_gap_eV": {"r²SCAN+rVV10": 5.9, "HSE06-D3(BJ)": 6.32}}, {"state": "the path's start", "is": "a minimum", "energy_eV": -1.36, "lengths_Å": {"P159–Si11": 2.37, "Si160–Si12": 3.47, "P159–Si160": 2.28}, "bonded_neighbours_Å": {"Si11": "P159 2.37, Si27 2.39, Si23 2.39, Si12 2.43", "Si12": "Si28 2.38, Si24 2.39, Si11 2.43", "P159": "Si168 2.27, Si160 2.28, Si164 2.28, Si11 2.37", "Si160": "H161 1.47, H162 1.48, H163 1.48, P159 2.28"}, "hirshfeld_charges_e": {"Si11": 0.05, "Si12": -0.08, "P159": 0.0, "Si160": 0.25}, "gap_eV": {"r²SCAN+rVV10": 1.33, "HSE06-D3(BJ)": 1.71}, "dipole_e_Å": -0.33}, {"state": "the saddle", "is": "a saddle", "energy_eV": -1.07, "lengths_Å": {"P159–Si11": 2.3, "Si160–Si12": 2.79, "P159–Si160": 2.43}, "angles_deg": {"Si160–P159–Si11": 104, "P159–Si160–Si12": 76}, "bonded_neighbours_Å": {"Si11": "P159 2.30, Si27 2.36, Si23 2.37, Si12 2.40", "Si12": "Si28 2.37, Si24 2.38, Si11 2.40, Si160 2.79", "P159": "Si168 2.27, Si164 2.28, Si11 2.30, Si160 2.43", "Si160": "H161 1.48, H162 1.48, H163 1.50, P159 2.43, Si12 2.79"}, "hirshfeld_charges_e": {"Si11": 0.04, "Si12": -0.03, "P159": -0.01, "Si160": 0.2}, "gap_eV": {"r²SCAN+rVV10": 1.33, "HSE06-D3(BJ)": 1.72}, "dipole_e_Å": -0.63}, {"state": "the path's end", "is": "a minimum", "energy_eV": -2.25, "lengths_Å": {"P159–Si11": 2.24, "Si160–Si12": 2.35, "P159–Si160": 3.74}, "bonded_neighbours_Å": {"Si11": "P159 2.24, Si23 2.38, Si27 2.40, Si12 2.42", "Si12": "Si28 2.35, Si160 2.35, Si24 2.35, Si11 2.42", "P159": "Si164 2.24, Si168 2.24, Si11 2.24", "Si160": "H163 1.48, H162 1.48, H161 1.48, Si12 2.35"}, "hirshfeld_charges_e": {"Si11": 0.05, "Si12": 0.01, "P159": -0.09, "Si160": 0.18}, "gap_eV": {"r²SCAN+rVV10": 1.83, "HSE06-D3(BJ)": 2.27}, "dipole_e_Å": -0.84}]}, "structures": {"about": "Positions in Å of the reacting groups and the atoms that hold them, with the vacuum along +z. The slab is periodic in its plane, so two bonded atoms may be printed a cell apart. The minima and saddles are r²SCAN+rVV10's.", "the path's start": "Si11 8.64 7.71 15.03; Si12 11.05 7.71 15.29; Si23 7.82 5.79 13.86; Si24 11.44 5.88 13.81; Si27 7.79 9.58 13.82; Si28 11.42 9.52 13.80; P159 8.09 7.56 17.33; Si160 9.90 6.72 18.41; H161 10.52 5.66 17.61; H162 10.80 7.85 18.73; H163 9.31 6.17 19.66; Si164 6.36 6.28 18.09; H165 6.91 5.27 19.01; H166 5.50 7.21 18.85; H167 5.70 5.71 16.90; Si168 7.78 9.24 18.84; H169 6.46 9.87 18.66; H170 7.79 8.44 20.08; H171 8.94 10.16 18.82", "the saddle": "Si11 8.53 7.71 15.00; Si12 10.92 7.71 15.19; Si23 7.79 5.78 13.84; Si24 11.44 5.84 13.82; Si27 7.78 9.60 13.80; Si28 11.43 9.56 13.80; P159 8.46 7.50 17.29; Si160 10.79 7.19 17.94; H161 11.92 6.29 17.62; H162 11.21 8.56 18.29; H163 10.26 6.59 19.21; Si164 6.81 6.33 18.33; H165 7.46 5.37 19.25; H166 6.03 7.32 19.11; H167 5.96 5.69 17.30; Si168 8.26 9.24 18.73; H169 6.88 9.75 18.73; H170 8.53 8.52 20.00; H171 9.29 10.27 18.48", "the path's end": "Si11 8.47 7.65 15.13; Si12 10.88 7.69 15.01; Si23 7.80 5.78 13.82; Si24 11.42 5.78 13.75; Si27 7.79 9.57 13.85; Si28 11.44 9.60 13.77; P159 8.42 7.00 17.27; Si160 12.11 7.48 17.00; H161 13.14 6.46 16.69; H162 12.76 8.78 17.32; H163 11.32 7.02 18.16; Si164 6.42 6.39 18.09; H165 6.72 5.36 19.11; H166 5.74 7.52 18.76; H167 5.63 5.82 16.99; Si168 8.91 8.69 18.64; H169 7.74 9.53 18.98; H170 9.41 8.04 19.88; H171 9.99 9.51 18.04"}, "run_times": ["relaxations with the learned potential PET-MAD and D3(BJ) (158 atoms): 81 s on 8 vCPUs (AMD EPYC).", "search for the step's paths with the learned potential PET-MAD and D3(BJ) (171 atoms): 4,001 s on 16 vCPUs (AMD EPYC).", "search for the lowest product with the learned potential PET-MAD and D3(BJ) (171 atoms): 601 s on 16 vCPUs (AMD EPYC).", "single points of a molecule or a capped cluster in HSE06-D3(BJ), ωB97M-V, r²SCAN+rVV10, in a triple-zeta basis, in PySCF, 2 runs (13 to 21 atoms): 60 to 284 s each on 8 vCPUs (AMD EPYC, Intel Xeon).", "single points of a molecule or a capped cluster in HSE06-D3(BJ), ωB97M-V, r²SCAN+rVV10, in a triple-zeta basis, in PySCF, 3 runs (34 atoms): 542 to 719 s each on 16 vCPUs (Intel Xeon)."]}